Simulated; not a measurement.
{"formula": "NaSnAsSe3", "space_group": "P2_1/m", "property": "relaxed structure and formation energy", "method": {"name": "r²SCAN+rVV10", "program": "dft"}, "notes": ["DFT took every step of the relaxation. No distortion of lower symmetry was looked for, except any that an order of spins or orbitals brings, so the crystal may be unstable against one.", "The values with spin–orbit coupling rest on a further run, with no atom moved. All the others leave it out.", "The hull is built from a list of measured and predicted phases of these elements, in the same method. Most of those were relaxed by a learned potential and then loosely by DFT, which in a few left the potential's cell as it was.", "A label such as Se1 counts that element's sites, in the structure's order.", "Our list of phases has no other structure of this formula, so none was compared."], "caution": "Some of these results are doubtful; see the notes after them.", "values": {"formation_energy_eV_per_atom": -0.542, "energy_above_hull_meV_per_atom": 64, "cohesive_energy_eV_per_atom": 3.17, "band_gap_eV": 0.36, "gap_is_direct": false, "least_direct_gap_eV": 0.49, "density_g_per_cm3": 5.08, "volume_Å3_per_atom": 24.7, "magnetic_order": "none", "formation_energy_with_spin_orbit_eV_per_atom": -0.538, "band_gap_with_spin_orbit_eV": 0.33, "least_direct_gap_with_spin_orbit_eV": 0.47, "dimensions_of_bonding": 3, "is_polar": false, "nearest_neighbours_Å": {"As–Se": 2.44, "Sn–Se": 2.77, "Na–Se": 2.91}, "neighbours": {"Na": "6 Se at 2.91 to 3.02 Å [NaSe₆ octahedron, angles 80 to 98°]", "Sn": "6 Se at 2.77 to 3.19 Å [SnSe₆ octahedron, uneven bonds, angles 78 to 95°]", "As": "5 Se (1 at 2.44, 2 at 2.65 and 2 at 2.90 Å) [AsSe₅ square pyramid]", "Se1": "3 Sn (2 at 2.77 and 1 at 2.98 Å) and 2 Na at 2.98 Å", "Se2": "2 As at 2.65 Å (98° apart), 1 Na at 2.91 Å and 3 Sn (1 at 3.06 and 2 at 3.19 Å)", "Se3": "3 As (1 at 2.44 and 2 at 2.90 Å) and 3 Na (2 at 3.00 and 1 at 3.02 Å)"}, "shortest_distances_of_other_pairs_Å": {"Na–Na": 3.95, "Sn–Sn": 4.0}, "lowest_mixture_of_other_formulas": [{"formula": "SnSe2", "space_group": "P-3m1", "share_of_atoms": 0.333, "formation_energy_eV_per_atom": -0.443, "structure_is_from": "the Materials Project"}, {"formula": "Na2SnSe3", "space_group": "C2/c", "share_of_atoms": 0.333, "formation_energy_eV_per_atom": -0.949, "structure_is_by_analogy": true}, {"formula": "NaAsSe2", "space_group": "Pc", "share_of_atoms": 0.222, "formation_energy_eV_per_atom": -0.64, "structure_is_from": "the Materials Project"}, {"formula": "As", "share_of_atoms": 0.111}], "energy_above_that_mixture_meV_per_atom": 64}, "structure": {"cell": {"a": 7.256, "b": 3.999, "c": 10.218, "beta": 91.09}, "sites": [["Na", "2e", 0.0728, 0.25, 0.1597], ["Sn", "2e", 0.7562, 0.25, 0.4916], ["As", "2e", 0.4598, 0.25, 0.8429], ["Se", "2e", 0.094, 0.25, 0.6617], ["Se", "2e", 0.4236, 0.25, 0.3036], ["Se", "2e", 0.7195, 0.25, -0.0016]], "relaxed_in": "r²SCAN+rVV10", "before_relaxation": {"source": "a calculated one from the Alexandria database", "space_group": "P2_1/m", "cell": {"a": 7.553, "b": 3.93, "c": 12.799, "beta": 103.37}, "sites": [["Na", "2e", 0.1258, 0.25, 0.1336], ["Sn", "2e", 0.8559, 0.25, 0.3836], ["As", "2e", 0.3974, 0.25, 0.8725], ["Se", "2e", 0.0324, 0.25, 0.7348], ["Se", "2e", 0.5137, 0.25, 0.2494], ["Se", "2e", 0.7178, 0.25, 0.0019]]}}, "notes_on_the_results": {"notes": ["With a gap as narrow as this crystal's, r²SCAN+rVV10 can put the wrong valley lowest, as it does in Ge.", "The crystal's relaxation moved far from the starting structure.", "Through its 6 Se, Na shares edges with 4 Na, 3 Sn and 3 As, and corners with 3 Sn and 5 As. Through its 6 Se, Sn shares edges with 3 Na, 6 Sn and 1 As, and corners with 3 Na and 4 As. Through its 5 Se, As shares edges with 3 Na, 1 Sn and 4 As, and corners with 5 Na and 4 Sn.", "The crystal's strongest bonds, judged by their lengths, formed layers before its relaxation, and now form a three-dimensional network. A bond that joins them, Sn–Se, has shortened from 4.38 to 2.98 Å.", "The formation energy is relative to bcc Na, grey Sn, grey As and trigonal Se.", "No moments survive from a start with parallel spins.", "The band gap is indirect, from a point near k = (0.19, 0, 0.14) to the zone-boundary point k = (0.5, 0, −0.5). The least direct gap lies at a point near k = (0.21, 0, 0.19). Here k is in the reciprocal axes of the conventional cell.", "In r²SCAN+rVV10, a gap as narrow as this crystal's is often half the real one, or less."], "on_the_method": {"known_error": "On compounds with a large volume per atom in our tests, it missed measured formation enthalpies by 0.06 eV per atom and volumes by 1.7% on average. Its competing phases and elements may have used any of our builds. Put on one zero, their energies agreed within 0.13 meV per atom in nine of ten, but about one magnetic run in fifty ended in another state."}}, "run_times": {"relaxation_and_ground_state": ["The learned potential PET-MAD, first guess at the structure, which DFT may not use (12 atoms): 24 s on 4 vCPUs (Intel Xeon).", "r²SCAN+rVV10 single point, 3 runs (12 atoms): from 14 s (40 k-points) to 32 s (24 k-points, spin-polarised) on 4 vCPUs (Intel Xeon), summing to 75 s.", "r²SCAN+rVV10 relaxation, 6 runs (12 atoms): from 8 s (60 k-points, 2 steps) to 41 s (60 k-points, 17 steps) on 16 vCPUs, summing to 2.0 min.", "r²SCAN+rVV10 relaxation (12 atoms, 18 k-points, 18 steps): 67 s on 4 vCPUs (Intel Xeon).", "r²SCAN+rVV10 single point with band energies, 4 runs (12 atoms, 84 k-points): from 9 s (bands at 20 k-points) to 19 s (bands at 151 k-points) on 16 vCPUs (Intel Xeon), summing to 49 s.", "r²SCAN+rVV10+SOC single point with band energies (12 atoms, 40 k-points, bands at 15 k-points): 23 s on 16 vCPUs (Intel Xeon).", "Together these used 63 vCPU-minutes."]}}